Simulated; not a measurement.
{"material": "amorphous SiO₂/largely crystalline HfO₂ with an oxide layer of 75% La and 25% Rb", "family": "dipole layers between amorphous silica and largely crystalline hafnia", "design": {"dopant": "Rb", "codopant": "La", "share": 75}, "added_cations_1e14_per_cm2": {"La": 5.44, "Rb": 1.81}, "method": "Learned potentials made this structure. NEP89 quenched the two films, and PET-MAD relaxed them, and then, with every mass set to 25 u, melted the middle of the stack at 5000 K, held it at 3200 K for 4.5 ps, cooled it to 1400 K in 9 ps and then to 100 K, and relaxed it. r²SCAN at 500 eV (PAW, Γ point, dipole correction) then relaxed it for up to 12 steps, towards 0.12 eV/Å. Atoms tagged 0 stayed where the potentials put them, and those tagged 2 moved as one body. The undoped stacks' and crystalline oxides' values were calculated beforehand in the DFT code, with the same PAW files. A threshold shift is the vacuum step of a blank, which is the same stack with a layer of HfO₂, less this stack's.", "check_against_measurements": "This method missed its check: for six elements, differences between mean shifts were 0.32 V off, where 0.25 was allowed and predicting no change gives 0.44. That supports a large change's direction, and not its size. The other quantities are unchecked. No measured shift was compared for Rb.", "limits": "There is no silicon channel, gate metal or fixed charge, and the layer was put at the interface by hand. The potentials have no explicit long-range electrostatics. PET-MAD's energies favour large dipoles more than r²SCAN's do, so it probably exaggerates differences between layers. The slab's free faces can set its gap. The melt's height is fixed by an assumed volume for each oxide, which the added thickness mostly repeats.", "note": "This is one small glass. Its step scatters from glass to glass by 0.6 to 1.2 V, depending on the layer, so only the mean of many is a prediction. A state's shares are as the DFT code divides it among the atoms, and another division would give other shares.", "zero_of_the_shifts": "The blank only adds HfO₂ to HfO₂, which should shift nothing, yet its vacuum step lies 0.26 ± 0.05 V from that of the stack with no layer, for an unknown cause. So the zero of these shifts is unsure by about that much, and those from the blank were mostly more negative than the measured ones.", "threshold_shift_of_all_cells_V": {"mean": -1.153, "standard_error": 0.085, "cells": 126, "mean_from_the_stack_with_no_layer": -0.885}, "r2SCAN": {"vacuum_step_hafnia_less_silica_eV": -0.043, "slab_gap_eV": 4.073, "highest_filled_state_shares": {"O": 0.94, "Si": 0.01, "Hf": 0.04, "La": 0.01, "Rb": 0.0}, "lowest_empty_state_shares": {"O": 0.64, "Si": 0.23, "Hf": 0.01, "La": 0.1, "Rb": 0.01}, "threshold_shift_V": -1.812, "largest_force_left_eV_per_angstrom": 0.104, "dopants": {"La": {"effective_coordination_number": 5.08, "oxygen_bond_angstrom": 2.448, "share_of_its_oxygens_on_Si": 0.5, "share_of_its_oxygens_on_Hf": 0.62}, "Rb": {"effective_coordination_number": 7.24, "oxygen_bond_angstrom": 2.965, "share_of_its_oxygens_on_Si": 0.86, "share_of_its_oxygens_on_Hf": 0.21}}, "Si_O_Si_bridges": 40, "oxygens_on_one_Si": 16, "O_O_bonds": 0}, "structure_from_the_learned_potentials": {"cell_angstrom": [10.5, 10.5, 29.0], "elements": "O O O O O O O O O O Si O O Si O Si O Si Si Si O O Si O Si Si O O O O O O O O O Si Si Si Si O O O O Si Si Si Si O O O O O O Si O Si Si Si O Si Si O O O Si O O O O O O O Hf O O Hf O O O Hf Hf O Hf O Hf Hf Hf Hf O Hf O O Hf O O O Hf Hf Hf O O O O O O O O O O O O Hf Hf O Hf Hf O O O Hf O O Hf O O O O O Hf O O O O O O Hf O O Hf O O O O Hf La O O Rb O La O La O O La La O O Rb O O La", "tags": "000000101001100110010111001110000001011111110011010100101011101010111111111211222211112211212122112222211112221211221211111121212122122122112222111111111111111111", "positions_angstrom": [[5.554, 1.892, 5.989], [6.562, 4.452, 5.481], [10.26, 9.547, 7.426], [0.335, 1.472, 8.545], [4.855, 10.169, 7.354], [3.696, 0.195, 5.013], [9.992, 3.459, 11.463], [0.95, 10.071, 5.1], [6.862, 1.146, 18.361], [6.982, 8.707, 7.454], [5.445, 3.518, 6.283], [1.249, 8.747, 12.03], [3.181, 9.168, 10.309], [2.313, 3.588, 5.917], [0.058, 5.784, 7.692], [4.42, 6.442, 9.32], [2.172, 3.205, 11.497], [0.138, 5.9, 6.078], [1.889, 1.726, 8.149], [7.622, 4.598, 13.737], [4.656, 7.613, 8.259], [0.879, 9.806, 9.712], [5.148, 2.938, 19.277], [7.971, 3.934, 9.599], [2.177, 0.62, 5.473], [10.296, 10.442, 8.755], [7.659, 4.502, 12.076], [2.207, 0.678, 12.076], [7.974, 1.912, 11.379], [8.821, 9.131, 5.396], [3.919, 3.954, 5.825], [5.776, 3.847, 7.873], [0.394, 7.495, 5.728], [2.238, 0.575, 7.081], [6.264, 9.827, 5.213], [4.638, 8.789, 10.932], [7.304, 8.705, 5.841], [2.906, 1.789, 11.117], [1.66, 8.652, 10.451], [1.197, 7.279, 9.717], [8.96, 0.047, 9.731], [5.8, 5.571, 9.544], [4.414, 7.123, 10.827], [1.31, 5.889, 8.881], [7.601, 5.665, 5.923], [6.919, 4.729, 8.677], [8.723, 0.402, 11.326], [6.978, 5.99, 14.273], [7.612, 5.646, 7.546], [3.005, 5.747, 8.819], [9.173, 5.46, 5.477], [7.721, 10.04, 12.24], [2.057, 3.175, 7.464], [10.387, 9.056, 5.884], [10.132, 0.461, 12.153], [5.102, 0.3, 5.869], [2.955, 3.882, 14.877], [5.566, 8.991, 8.219], [0.868, 4.596, 9.699], [1.019, 10.254, 12.7], [8.422, 3.467, 11.096], [7.103, 7.134, 5.386], [6.681, 3.369, 14.199], [1.957, 2.213, 5.05], [0.932, 4.195, 11.248], [1.336, 4.87, 5.567], [5.724, 9.322, 9.802], [3.884, 5.158, 14.528], [4.455, 1.889, 11.481], [1.089, 5.512, 12.149], [2.753, 1.609, 9.502], [4.997, 9.295, 12.389], [2.725, 0.208, 19.869], [8.187, 2.005, 16.388], [8.169, 6.421, 20.169], [1.195, 7.024, 22.455], [5.111, 2.809, 17.655], [8.219, 1.458, 20.386], [8.195, 5.658, 23.931], [9.945, 4.359, 23.56], [4.698, 1.775, 22.458], [4.698, 5.655, 23.927], [0.22, 5.753, 13.915], [8.26, 9.409, 19.766], [10.016, 5.658, 19.736], [4.524, 8.169, 18.23], [6.443, 9.608, 23.557], [6.448, 4.362, 23.558], [1.09, 1.55, 20.368], [6.539, 10.397, 19.831], [6.444, 8.135, 22.165], [4.416, 4.344, 19.67], [1.194, 1.773, 22.459], [1.195, 6.69, 20.414], [1.194, 8.464, 23.98], [8.193, 0.406, 23.934], [8.171, 2.812, 18.415], [7.32, 0.138, 16.625], [9.943, 9.609, 23.558], [2.946, 2.884, 22.173], [9.946, 2.885, 22.172], [8.192, 8.464, 23.977], [4.699, 3.215, 23.984], [3.264, 9.278, 17.026], [4.722, 6.901, 20.186], [2.894, 6.674, 18.043], [2.867, 3.959, 16.525], [4.692, 0.406, 23.93], [9.945, 8.135, 22.168], [2.945, 8.136, 22.168], [1.165, 6.629, 15.441], [8.195, 7.023, 22.452], [0.965, 2.531, 18.384], [0.193, 3.732, 16.887], [4.694, 7.023, 22.453], [2.946, 4.359, 23.56], [1.109, 9.704, 19.187], [1.196, 5.654, 23.928], [5.954, 0.175, 15.214], [6.456, 5.583, 19.482], [1.648, 4.437, 19.017], [1.398, 3.927, 14.351], [1.407, 5.45, 17.083], [6.19, 9.298, 17.85], [8.196, 3.216, 23.984], [2.833, 1.638, 18.55], [9.942, 5.606, 21.972], [6.646, 3.494, 19.71], [8.195, 1.772, 22.459], [4.454, 9.583, 19.746], [1.195, 3.213, 23.987], [2.938, 0.357, 21.973], [9.564, 7.265, 13.484], [2.945, 5.608, 21.973], [9.941, 0.357, 21.974], [2.95, 5.745, 19.858], [4.695, 8.463, 23.981], [6.442, 0.357, 21.973], [9.805, 0.127, 19.94], [9.716, 3.71, 19.385], [1.192, 0.404, 23.932], [6.447, 5.607, 21.97], [6.448, 2.886, 22.17], [2.944, 9.61, 23.558], [7.823, 8.326, 13.978], [1.015, 10.165, 14.296], [9.804, 1.274, 18.305], [4.708, 4.633, 12.058], [3.744, 2.485, 14.518], [3.766, 1.176, 16.454], [7.487, 4.67, 17.803], [5.842, 1.137, 13.059], [10.43, 6.454, 17.983], [4.819, 1.657, 20.258], [5.682, 4.704, 16.183], [0.819, 9.32, 16.68], [5.672, 6.515, 17.804], [9.19, 4.438, 14.227], [3.414, 7.884, 14.174], [8.778, 9.514, 15.865], [1.274, 1.18, 16.586], [10.236, 2.253, 15.175]]}, "structure_after_r2SCAN": {"cell_angstrom": [10.5, 10.5, 29.0], "elements": "O O O O O O O O O O Si O O Si O Si O Si Si Si O O Si O Si Si O O O O O O O O O Si Si Si Si O O O O Si Si Si Si O O O O O O Si O Si Si Si O Si Si O O O Si O O O O O O O Hf O O Hf O O O Hf Hf O Hf O Hf Hf Hf Hf O Hf O O Hf O O O Hf Hf Hf O O O O O O O O O O O O Hf Hf O Hf Hf O O O Hf O O Hf O O O O O Hf O O O O O O Hf O O Hf O O O O Hf La O O Rb O La O La O O La La O O Rb O O La", "tags": "000000101001100110010111001110000001011111110011010100101011101010111111111211222211112211212122112222211112221211221211111121212122122122112222111111111111111111", "positions_angstrom": [[5.554, 1.892, 5.989], [6.562, 4.452, 5.481], [10.26, 9.547, 7.426], [0.335, 1.472, 8.545], [4.855, 10.169, 7.354], [3.696, 0.195, 5.013], [9.887, 3.569, 11.503], [0.95, 10.071, 5.1], [6.225, 0.484, 18.263], [6.982, 8.707, 7.454], [5.445, 3.518, 6.283], [1.076, 8.669, 11.959], [3.159, 9.122, 10.4], [2.313, 3.588, 5.917], [0.058, 5.784, 7.692], [4.399, 6.397, 9.261], [2.063, 3.077, 11.48], [0.138, 5.9, 6.078], [1.889, 1.726, 8.149], [7.29, 4.338, 13.703], [4.656, 7.613, 8.259], [0.929, 9.8, 9.646], [4.487, 2.261, 19.185], [7.977, 3.928, 9.569], [2.177, 0.62, 5.473], [10.296, 10.442, 8.755], [7.419, 4.352, 12.039], [2.122, 0.553, 12.049], [7.957, 1.865, 11.291], [8.821, 9.131, 5.396], [3.919, 3.954, 5.825], [5.776, 3.847, 7.873], [0.394, 7.495, 5.728], [2.238, 0.575, 7.081], [6.264, 9.827, 5.213], [4.616, 8.657, 10.936], [7.304, 8.705, 5.841], [2.828, 1.679, 11.116], [1.627, 8.62, 10.428], [1.214, 7.248, 9.679], [8.959, -0.024, 9.721], [5.804, 5.576, 9.519], [4.333, 7.018, 10.779], [1.311, 5.854, 8.867], [7.601, 5.665, 5.923], [6.919, 4.729, 8.677], [8.646, 0.355, 11.304], [6.56, 5.688, 14.203], [7.612, 5.646, 7.546], [2.997, 5.706, 8.724], [9.173, 5.46, 5.477], [7.632, 9.997, 12.198], [2.057, 3.175, 7.464], [10.387, 9.056, 5.884], [10.046, 0.443, 12.158], [5.102, 0.3, 5.869], [2.516, 3.469, 14.728], [5.566, 8.991, 8.219], [0.885, 4.576, 9.713], [0.908, 10.16, 12.668], [8.334, 3.43, 11.082], [7.103, 7.134, 5.386], [6.37, 3.054, 14.068], [1.957, 2.213, 5.05], [0.897, 4.157, 11.263], [1.336, 4.87, 5.567], [5.689, 9.265, 9.82], [3.456, 4.732, 14.371], [4.374, 1.763, 11.485], [1.107, 5.425, 12.219], [2.748, 1.558, 9.489], [5.038, 8.984, 12.428], [2.101, -0.436, 19.763], [7.58, 1.407, 16.293], [7.506, 5.736, 20.105], [0.529, 6.287, 22.366], [4.488, 2.166, 17.558], [7.56, 0.754, 20.296], [7.528, 4.921, 23.842], [9.279, 3.622, 23.471], [4.031, 1.038, 22.369], [4.031, 4.918, 23.838], [-0.132, 5.393, 13.815], [7.611, 8.73, 19.656], [9.349, 4.994, 19.626], [3.896, 7.53, 18.126], [5.777, 8.871, 23.468], [5.781, 3.625, 23.469], [0.437, 0.846, 20.276], [5.898, 9.724, 19.73], [5.777, 7.398, 22.076], [3.75, 3.649, 19.612], [0.528, 1.036, 22.37], [0.525, 5.984, 20.326], [0.527, 7.727, 23.891], [7.527, -0.331, 23.846], [7.518, 2.142, 18.344], [6.73, -0.475, 16.539], [9.277, 8.872, 23.469], [2.28, 2.148, 22.085], [9.279, 2.148, 22.083], [7.526, 7.728, 23.888], [4.032, 2.478, 23.895], [2.665, 8.682, 16.901], [4.087, 6.203, 20.125], [2.236, 6.103, 18.016], [2.399, 3.557, 16.371], [4.025, -0.331, 23.841], [9.279, 7.398, 22.079], [2.279, 7.399, 22.079], [0.657, 6.213, 15.426], [7.528, 6.286, 22.364], [0.315, 1.882, 18.321], [-0.32, 3.133, 16.774], [4.028, 6.286, 22.364], [2.28, 3.622, 23.471], [0.483, 9.062, 19.041], [0.529, 4.917, 23.839], [5.362, -0.298, 15.163], [5.786, 4.899, 19.441], [1.05, 3.791, 18.883], [0.955, 3.48, 14.204], [0.829, 4.871, 17.01], [5.567, 8.646, 17.726], [7.53, 2.479, 23.896], [2.214, 1.021, 18.47], [9.276, 4.869, 21.883], [5.987, 2.808, 19.634], [7.529, 1.036, 22.371], [3.805, 8.9, 19.646], [0.528, 2.476, 23.898], [2.271, -0.38, 21.884], [9.179, 6.832, 13.273], [2.279, 4.871, 21.885], [9.274, -0.38, 21.886], [2.308, 5.083, 19.786], [4.028, 7.726, 23.892], [5.776, -0.38, 21.885], [9.154, -0.556, 19.844], [9.104, 3.036, 19.269], [0.526, -0.332, 23.843], [5.78, 4.87, 21.881], [5.781, 2.149, 22.082], [2.277, 8.874, 23.469], [7.395, 7.959, 13.67], [0.892, 9.982, 14.25], [9.136, 0.614, 18.23], [4.532, 4.51, 11.977], [3.379, 2.084, 14.459], [3.096, 0.63, 16.298], [6.873, 4.024, 17.763], [5.592, 0.928, 13.155], [9.785, 5.79, 17.887], [4.177, 0.958, 20.153], [5.156, 4.095, 16.109], [0.279, 8.708, 16.604], [5.004, 5.836, 17.742], [8.815, 4.116, 14.243], [3.033, 7.452, 13.997], [8.224, 9.005, 15.653], [0.619, 0.64, 16.566], [9.701, 1.772, 15.069]]}, "run_times": ["melt and quench of 2 cells with the learned potential PET-MAD, 64 runs (162 atoms): 1,971 to 5,144 s each on 4 vCPUs (AMD EPYC, Intel Xeon).", "r²SCAN relaxation, 126 runs (162 atoms): 99 to 1,410 s each on 16 vCPUs (AMD EPYC, Intel Xeon).", "HSE06 single point, 4 runs (162 atoms): 381 to 1,614 s each on 16 vCPUs (AMD EPYC, Intel Xeon)."]}